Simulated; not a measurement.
{"formula": "Y6CoIn2", "space_group": "Imm2", "property": "magnetic ground state among collinear orders", "method": {"name": "r²SCAN", "program": "dft", "known_error": "On metals of V to Ni other than oxides and halides in our tests, it told rightly whether a magnet has a net moment or is an antiferromagnet in 82 of 96, made strong magnets' net moments 14% too large on average, and gave moments to 13 of 22 that have no magnetic order. Its competing phases and elements may have used any of our builds. Put on one zero, their energies agreed within 0.13 meV per atom in nine of ten, but about one magnetic run in fifty ended in another state."}, "notes": ["The moments are spins alone, and a site's is that within a sphere whose radius is about 0.4 of its atom's shortest bond.", "A label such as Y2 counts that element's sites, in the structure's order.", "The polarisation is averaged over about 0.1 eV.", "Moments that are too large can reverse the polarisation's sign, as they do in iron.", "r²SCAN puts the magnetic metals Cr, Fe and Co too low in energy beside many of their compounds, so one that has been made can seem unstable, most of all where that element is among its competing phases.", "In our tests r²SCAN made most magnetic metals' net moments too large, a few by over half. A weak moment can be several times too large, and even a large one may not be real."], "caution": "Some of these results are doubtful; see the notes after them.", "values": {"magnetic_order": "ferrimagnetic", "kind_of_order_is_decided_in_this_method": false, "net_moment_μB_per_formula_unit": 2.01, "magnetisation_T": 0.094, "site_moments_μB": {"Y2": 0.47, "Y1": 0.04, "Y4": 0.19, "Y5": 0.25, "Y6": 0.09, "Co2": -1.26, "Co1": 1.1, "In": -0.07}, "spin_polarisation_at_fermi_level_percent": 72, "list_of_orders": [{"order": "parallel spins", "energy_meV_per_magnetic_atom": 0}, {"order": "spins opposed in 1/6 of the Co–Y pairs at 3.48 Å and none of the Co–Co pairs at 3.77 Å", "energy_meV_per_magnetic_atom": 59}, {"order": "spins opposed in half of the Co–Y pairs at 3.48 Å and all of the Co–Co pairs at 3.77 Å", "energy_meV_per_magnetic_atom": 113}, {"order": "spins opposed in all of the Co–Y pairs at 3.48 Å and none of the Co–Co pairs at 3.77 Å (0.2 μB on only 1/3 of the Y)", "energy_meV_per_magnetic_atom": 188}]}, "structure": {"cell": {"a": 7.766, "b": 14.797, "c": 8.649}, "sites": [["Y", "2a", 0, 0, 0], ["Y", "2b", 0, 0.5, 0.4384], ["Y", "4c", 0.2249, 0, 0.6081], ["Y", "4d", 0, 0.2105, 0.5334], ["Y", "4d", 0, 0.308, 0.0909], ["Y", "8e", 0.2309, 0.3832, 0.7473], ["Co", "2a", 0, 0, 0.3493], ["Co", "2b", 0, 0.5, 0.9265], ["In", "8e", 0.2075, 0.1683, 0.8617]], "relaxed_in": "r²SCAN", "starting_structure": "a calculated one from the Alexandria database"}, "ground_state": {"method": "r²SCAN", "program": "dft", "energy_above_hull_meV_per_atom": 43}, "notes_on_the_results": {"notes": ["By their coarse meshes of k-points, the list's energies can be several meV off.", "The crystal's relaxation began in space group P-62m with 9 atoms in the primitive cell, and didn't keep that symmetry.", "The magnetic order is undecided, since the runs disagree on how the lowest states rank. One of them has a net moment of 1.0 μB per formula unit, and the values are for another. Spins are opposed in all of the Co1–Co2 pairs at 3.94 Å.", "This is the lowest state, but for one that is told of below, found from six collinear starts. The list's distances and energies, per Co, are from rougher runs with fewer k-points, on the structure relaxed from parallel spins. The order that ends lowest has 3/5 of Co–Y at 3.48 Å and all of Co–Co at 3.77 Å opposed. With the two compared states relaxed and with the full k-points, this state lies 30 meV per Co below parallel spins. The list leaves out further states, from +341 up.", "This order ends lower than any in the list, after a relaxation that strains the crystal by up to 3.1% and shifts atoms by up to 0.52 Å.", "A start with parallel spins that is relaxed from this order's structure ends 35 meV per Co below it, whether or not its spins stayed parallel, which leaves the order in doubt. So the larger difference holds a change of structure, and isn't only a coupling of the spins."]}}